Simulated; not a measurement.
{"formula": "LaVO4", "space_group": "I4_1/amd", "property": "lattice thermal conductivity", "of": {"temperature_K": 600}, "method": {"name": "the phonons' Boltzmann equation with three-phonon, four-phonon and isotope scattering, and wave-like tunnelling between branches, on forces from r²SCAN", "program": "The DFT code, phono3py 4.13 and FourPhonon 1.3, with our own scripts for the force constants", "known_error": "In our test of r²SCAN near 300 K on 7 crystals with such strongly damped phonons, it was typically a factor of 1.4 from the measured value, and mostly too low."}, "notes": ["The crystal is taken as perfectly ordered, and any mixing of its elements on one kind of site, as in a solid solution, would usually lower the conductivity, and greatly if their masses differ widely.", "The conductivity is a mean over directions, for the perfect lattice as it is at 0 K, whether or not that survives to this temperature.", "The force constants were fitted to the forces in 76 randomly displaced supercells, with Born charges found by perturbation theory with r²SCAN.", "The strongest bonds set the cubic forces' share, which says little of a loosely held atom.", "The carriers' medians are weighted by the heat that each mode carries, and that of the free path needn't be the product of the other two. These medians follow whichever modes still carry the heat, so more scattering can raise them.", "Branches are counted from the lowest at each wavevector.", "The phonons' mesh has 686 wavevectors, and a listed mode's share of the heat is that of all its equivalent wavevectors together. The modes nearest Γ also stand for the longer waves that the mesh misses, so their shares, and those of the lowest frequencies, depend on the mesh.", "Tunnelling between branches is in the conductivity, and is left out of the shares of the heat and of the medians. Tunnelling isn't calculated again for any figure in grains, with one isotope or without four-phonon scattering.", "The grains' walls are taken to scatter every phonon.", "Wavevectors q are in the reciprocal axes of the conventional cell.", "The remaining notes are on the crystal's structure and ground state.", "In our tests on thirteen oxides of pentavalent V, the gap in r²SCAN was from 13% narrower than the measured one to 30% wider, and more often wider."], "caution": "Some of these results are doubtful; see the notes after them.", "structure": {"origin_choice": 2, "cell": {"a": 7.468, "c": 6.542}, "sites": [["La", "4a", 0, 0.75, 0.125], ["V", "4b", 0, 0.25, 0.375], ["O", "16h", 0, 0.0731, 0.2087]], "relaxed_in": "r²SCAN", "starting_structure": "a calculated one from the Materials Project"}, "values": {"conductivity_W_per_m_K": 4.0, "conductivity_by_axis_W_per_m_K": {"a": 3.6, "b": 3.6, "c": 5.0}, "isotopically_pure_conductivity_W_per_m_K": 4.0, "conductivity_in_100_nm_grains_W_per_m_K": 3.3, "lattice_thermal_diffusivity_mm2_per_s": 1.6, "isochoric_heat_capacity_MJ_per_m3_K": 2.49, "heat_carriers": {"median_free_path_nm": 16, "median_speed_km_per_s": 3.4, "median_lifetime_ps": 4.5, "percent_of_heat_capacity_that_carries_half_the_heat": 1.3}, "frequency_below_which_heat_is_carried_cm-1": {"50%": 60, "90%": 172}, "percent_of_heat_by_frequency_cm-1": {"0 to 50": 37, "50 to 100": 39, "100 to 150": 10, "150 to 200": 5, "200 to 250": 1, "250 to 300": 1, "300 to 350": 2, "350 to 400": 0, "over 400": 5}, "percent_of_heat_by_branch": {"1": 34, "2": 26, "3": 16, "4": 2, "5": 2, "6": 2, "7 to 36": 18}, "modes_that_carry_the_most_heat": [{"branch": 3, "at": "q = (1/7, 0, 1/7)", "equivalent_wavevectors": 8, "frequency_cm-1": 65, "speed_km_per_s": 6.9, "lifetime_ps": 6.1, "percent_of_heat": 3.5}, {"branch": 1, "at": "q = (1/7, 0, 1/7)", "equivalent_wavevectors": 8, "frequency_cm-1": 22, "speed_km_per_s": 2.6, "lifetime_ps": 39, "percent_of_heat": 3.2}, {"branch": 2, "at": "q = (1/7, 0, 0)", "equivalent_wavevectors": 4, "frequency_cm-1": 18, "speed_km_per_s": 2.7, "lifetime_ps": 62, "percent_of_heat": 2.9}, {"branch": 3, "at": "q = (1/7, 1/7, 1/7)", "equivalent_wavevectors": 8, "frequency_cm-1": 70, "speed_km_per_s": 6.5, "lifetime_ps": 5.8, "percent_of_heat": 2.5}, {"branch": 3, "at": "q = (1/7, 0, 0)", "equivalent_wavevectors": 4, "frequency_cm-1": 41, "speed_km_per_s": 6.2, "lifetime_ps": 10, "percent_of_heat": 2.3}, {"branch": 1, "at": "q = (2/7, 1/7, 1/7)", "equivalent_wavevectors": 16, "frequency_cm-1": 43, "speed_km_per_s": 4.2, "lifetime_ps": 7.9, "percent_of_heat": 2.3}, {"branch": 2, "at": "q = (2/7, 1/7, 0)", "equivalent_wavevectors": 8, "frequency_cm-1": 42, "speed_km_per_s": 5.5, "lifetime_ps": 8.1, "percent_of_heat": 2.1}, {"branch": 2, "at": "q = (1/7, 0, 1/7)", "equivalent_wavevectors": 8, "frequency_cm-1": 39, "speed_km_per_s": 4.2, "lifetime_ps": 10, "percent_of_heat": 2.1}], "heat_capacity_weighted_anharmonic_linewidth_percent_of_frequency": 4.1, "cubic_forces_at_classical_thermal_displacements_percent_of_harmonic": 20, "four_phonon_percent_of_heat_carrying_phonons_scattering": 14, "tunnelling_percent_of_conductivity": 11}, "ground_state": {"method": "r²SCAN", "program": "dft", "energy_above_hull_meV_per_atom": 0, "magnetic_order": "none"}, "notes_on_the_results": {"notes": ["The conductivity would be 21% higher without four-phonon scattering, and 2% higher in the relaxation-time approximation.", "Our own correction for the longest sound waves, which phono3py's mesh samples poorly, gives 10% of the conductivity.", "At 600 K its phonons are strongly damped. Heat then also shifts their frequencies, which is left out, and can change the value by a third or more.", "A separate calculation of its harmonic spectrum, by frozen waves, found no imaginary mode at its own wavevectors."]}, "run_times": {"this_property": ["Drawing of randomly displaced supercells: 1 s on 4 vCPUs (AMD EPYC).", "r²SCAN single point, 58 runs: from 11 s (36 atoms, 4 k-points) to 87 s (60 atoms, 4 k-points) on 4 vCPUs, summing to 32 min.", "r²SCAN single point, 22 runs: from 9 s (48 atoms, 2×2×2 k-mesh) to 37 s (60 atoms, 9 k-points) on 16 vCPUs, summing to 8.5 min.", "r²SCAN DFPT permittivity and Born charges with their ground state (12 atoms, 45 k-points): 54 s on 4 vCPUs (AMD EPYC).", "phono3py and FourPhonon, phonon Boltzmann transport with three-phonon scattering and randomly sampled four-phonon processes, after a fit of force constants to given forces (12 atoms, 686 three-phonon q-points): 2.6 min on 16 vCPUs (Intel Xeon).", "Together these used 5.2 vCPU-hours."]}}